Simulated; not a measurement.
{"formula": "BaPr2FeS5", "space_group": "I4/mcm", "property": "infrared spectrum", "method": {"name": "r²SCAN+U (U = 2.5 eV on Fe), from the harmonic vibrations at Γ and the Born charges, with those charges from Berry phases, and with the electronic permittivity in HSE06", "program": "our DFT code", "known_error": "In our tests of r²SCAN on 200 measured infrared and Raman lines of 41 crystals, half of the frequencies were within 1.6% and nine in ten within 7%, soft ones worst, but no intensity was compared with a measurement; none of those tests used our PAW files with 4f in the core or was on a magnet or was in r²SCAN+U."}, "notes": ["By symmetry, the optical modes are 5A1 + 5B1 + 5B2, seen in Raman spectra alone; 8A2, seen in infrared spectra alone; and 14E, seen in both Raman and infrared spectra.", "Only a few kinds of bond are examined in naming a mode's motion, so it may also stretch others.", "The magnetic order has less symmetry than the atoms, and the modes are averaged over its domains, so any splitting that it causes is left out.", "The lines are at their harmonic, transverse frequencies, and a negative one is imaginary. Stability away from Γ wasn't calculated. Intensities are areas, averaged over directions and for a mole of the formula as it's written. A relative one has the largest as 100, and is null where symmetry forbids the line. Brackets give the direction of the field that is absorbed. Only the main shares of the kinetic energy are given.", "The remaining notes are on the crystal's structure and ground state.", "Pr is calculated as trivalent, with its 4f electrons held in the core, so their moment and levels are left out. Its PAW file is pslibrary's, regenerated with an added f projector that was set by agreement with VASP.", "r²SCAN can choose the wrong magnetic order, or give one to a crystal that really has none."], "caution": "Some of these results are doubtful; see the notes after them.", "values": {"infrared_active_lines": 22, "strongest_line_cm-1": null, "as_calculated_for_the_unstable_structure": {"strongest_line_cm-1": null, "its_intensity_km_per_mol": null, "total_intensity_km_per_mol": 8464, "highest_polar_longitudinal_frequency_cm-1": 402, "lines": [{"frequency_cm-1": -133, "symmetry": "A2 (∥ c)", "relative_intensity": 100, "raman_active": false, "kinetic_energy": "S 62%, Fe 27%", "motion": "stretches Pr–S"}, {"frequency_cm-1": 58, "symmetry": "A2 (∥ c)", "relative_intensity": 0, "raman_active": false, "kinetic_energy": "Ba 91%"}, {"frequency_cm-1": 62, "symmetry": "E (⊥ c)", "relative_intensity": 0, "raman_active": true, "kinetic_energy": "Ba 83%, Pr 15%"}, {"frequency_cm-1": 72, "symmetry": "E (⊥ c)", "relative_intensity": 0, "raman_active": true, "kinetic_energy": "Pr 57%, Fe 26%"}, {"frequency_cm-1": 73, "symmetry": "A2 (∥ c)", "relative_intensity": 7, "raman_active": false, "kinetic_energy": "Ba 75%, S 16%"}, {"frequency_cm-1": 76, "symmetry": "E (⊥ c)", "relative_intensity": 0, "raman_active": true, "kinetic_energy": "Ba 76%, Pr 21%"}, {"frequency_cm-1": 79, "symmetry": "B1", "relative_intensity": null, "raman_active": true, "kinetic_energy": "Pr 97%"}, {"frequency_cm-1": 89, "symmetry": "B1", "relative_intensity": null, "raman_active": true, "kinetic_energy": "Pr 99%"}, {"frequency_cm-1": 91, "symmetry": "A1", "relative_intensity": null, "raman_active": true, "kinetic_energy": "S 100%"}, {"frequency_cm-1": 96, "symmetry": "E (⊥ c)", "relative_intensity": 0, "raman_active": true, "kinetic_energy": "Pr 74%, S 16%"}, {"frequency_cm-1": 98, "symmetry": "B2", "relative_intensity": null, "raman_active": true, "kinetic_energy": "Pr 47%, Fe 34%, S 18%"}, {"frequency_cm-1": 118, "symmetry": "E (⊥ c)", "relative_intensity": 1, "raman_active": true, "kinetic_energy": "S 73%", "motion": "turns FeS₄ groups"}, {"frequency_cm-1": 121, "symmetry": "B2", "relative_intensity": null, "raman_active": true, "kinetic_energy": "S 90%", "motion": "turns FeS₄ groups"}, {"frequency_cm-1": 126, "symmetry": "A2 (∥ c)", "relative_intensity": 0, "raman_active": false, "kinetic_energy": "Pr 77%, S 18%", "motion": "stretches Pr–S"}, {"frequency_cm-1": 128, "symmetry": "A1", "relative_intensity": null, "raman_active": true, "kinetic_energy": "Pr 98%"}, {"frequency_cm-1": 133, "symmetry": "E (⊥ c)", "relative_intensity": 27, "raman_active": true, "kinetic_energy": "S 53%, Pr 25%, Fe 19%", "motion": "shifts FeS₄ groups"}, {"frequency_cm-1": 134, "symmetry": "E (⊥ c)", "relative_intensity": 17, "raman_active": true, "kinetic_energy": "S 84%", "motion": "stretches Pr–S"}, {"frequency_cm-1": 145, "symmetry": "A2 (∥ c)", "relative_intensity": 2, "raman_active": false, "kinetic_energy": "S 93%"}, {"frequency_cm-1": 148, "symmetry": "B1", "relative_intensity": null, "raman_active": true, "kinetic_energy": "S 97%", "motion": "bends FeS₄ groups"}, {"frequency_cm-1": 152, "symmetry": "E (⊥ c)", "relative_intensity": 0, "raman_active": true, "kinetic_energy": "S 59%, Fe 24%"}, {"frequency_cm-1": 157, "symmetry": "A2 (∥ c)", "relative_intensity": 0, "raman_active": false, "kinetic_energy": "S 81%, Pr 16%", "motion": "turns FeS₄ groups"}, {"frequency_cm-1": 160, "symmetry": "E (⊥ c)", "relative_intensity": 0, "raman_active": true, "kinetic_energy": "S 49%, Fe 29%, Pr 21%"}, {"frequency_cm-1": 162, "symmetry": "B1", "relative_intensity": null, "raman_active": true, "kinetic_energy": "S 99%", "motion": "bends FeS₄ groups"}, {"frequency_cm-1": 177, "symmetry": "E (⊥ c)", "relative_intensity": 0, "raman_active": true, "kinetic_energy": "S 67%, Fe 23%", "motion": "bends FeS₄ groups"}, {"frequency_cm-1": 187, "symmetry": "B2", "relative_intensity": null, "raman_active": true, "kinetic_energy": "S 89%", "motion": "shifts FeS₄ groups"}, {"frequency_cm-1": 198, "symmetry": "A2 (∥ c)", "relative_intensity": 0, "raman_active": false, "kinetic_energy": "Fe 46%, Pr 40%"}, {"frequency_cm-1": 209, "symmetry": "A1", "relative_intensity": null, "raman_active": true, "kinetic_energy": "S 100%", "motion": "bends FeS₄ groups"}, {"frequency_cm-1": 210, "symmetry": "B2", "relative_intensity": null, "raman_active": true, "kinetic_energy": "Pr 41%, Fe 40%, S 18%"}, {"frequency_cm-1": 213, "symmetry": "E (⊥ c)", "relative_intensity": 15, "raman_active": true, "kinetic_energy": "S 95%", "motion": "stretches Pr–S"}, {"frequency_cm-1": 215, "symmetry": "A1", "relative_intensity": null, "raman_active": true, "kinetic_energy": "S 100%", "motion": "bends FeS₄ groups"}, {"frequency_cm-1": 250, "symmetry": "E (⊥ c)", "relative_intensity": 0, "raman_active": true, "kinetic_energy": "S 98%", "motion": "stretches Pr–S"}, {"frequency_cm-1": 322, "symmetry": "A2 (∥ c)", "relative_intensity": 35, "raman_active": false, "kinetic_energy": "S 91%", "motion": "stretches Fe–S antisymmetrically"}, {"frequency_cm-1": 333, "symmetry": "E (⊥ c)", "relative_intensity": 0, "raman_active": true, "kinetic_energy": "S 83%, Fe 16%", "motion": "stretches Fe–S antisymmetrically"}, {"frequency_cm-1": 361, "symmetry": "B1", "relative_intensity": null, "raman_active": true, "kinetic_energy": "S 99%", "motion": "stretches Fe–S symmetrically"}, {"frequency_cm-1": 362, "symmetry": "E (⊥ c)", "relative_intensity": 13, "raman_active": true, "kinetic_energy": "S 86%", "motion": "stretches Fe–S antisymmetrically"}, {"frequency_cm-1": 372, "symmetry": "A1", "relative_intensity": null, "raman_active": true, "kinetic_energy": "S 99%", "motion": "stretches Fe–S symmetrically"}, {"frequency_cm-1": 372, "symmetry": "B2", "relative_intensity": null, "raman_active": true, "kinetic_energy": "S 84%, Fe 16%", "motion": "stretches Fe–S antisymmetrically"}]}}, "structure": {"cell": {"a": 7.943, "c": 13.522}, "sites": [["Ba", "4a", 0, 0, 0.25], ["Pr", "8h", 0.1618, 0.6618, 0], ["Fe", "4b", 0, 0.5, 0.25], ["S", "4c", 0, 0, 0], ["S", "16l", 0.1484, 0.6484, 0.3633]], "relaxed_in": "r²SCAN", "starting_structure": "a calculated one from the Materials Project"}, "ground_state": {"method": "r²SCAN", "program": "our DFT code", "energy_above_hull_meV_per_atom": 11, "magnetic_order_without_4f_moments": "antiferromagnetic"}, "notes_on_the_results": {"notes": ["Those differ slightly, which adds to the error of any difference between the runs, and can by itself fail a check.", "In r²SCAN the gap is under 0.3 eV, so the crystal was relaxed again in r²SCAN+U, with a U of 2.5 eV on Fe. These results are for that crystal, and the structure that is given is the one from which it began. The new cell is 2.0% larger, with the space group I422, and its gap on the k-mesh is 1.60 eV. Any axes, sites and symmetries in these results are that group's. The field's k-mesh was a little too coarse. So HSE06's response is corrected by half of the change that PBEsol+U shows from that mesh to a converged one, since HSE06's electronic permittivity changed by about that share in our tests. Uncorrected, the mean electronic permittivity is 7.86. In our tests HSE06's electronic permittivity was 5% below the measured one in MnO, and 7 to 25% below PBEsol+U's in four oxides.", "The mode at 133i cm⁻¹ would give the strongest line if its frequency were real. No line or strength counts as a value, since the structure is unstable.", "The Born charges, as means over directions and each element's atoms, are 2.84 for Ba, 4.74 for Pr, 4.09 for Fe and −3.28 for S. A line's dipole needn't follow from the mean Born charges, since their principal values run from 1.32 to 9.24 for Fe and from −5.44 to −1.99 for S.", "An imaginary frequency means that in r²SCAN+U the crystal would distort along that vibration. Moving the atoms along the vibration at 133i cm⁻¹ would lower the space group to I4.", "In r²SCAN+U the crystal relaxed again into space group I422. So the given structure's own values may differ.", "The remaining notes are on the crystal's structure and ground state.", "Calculated moments can open a gap as narrow as this crystal's in one that is really a metal, as r²SCAN's do in TaSe₂, though a real gap may also be wider."]}, "run_times": {"this_property": ["Our DFT code, r²SCAN+U single point, 3 runs (36 atoms, 16 k-points, spin-polarised): 12 to 26 s each on 16 vCPUs, summing to 56 s.", "Our DFT code, r²SCAN+U search for the lowest filling of the orbitals, 2 runs (36 atoms, 4 k-points, spin-polarised, light settings): 16 min each on 4 vCPUs (Intel Xeon).", "Our DFT code, r²SCAN+U single point (36 atoms, 16 k-points, spin-polarised): 13 min on 16 vCPUs (Intel Xeon).", "Our DFT code, r²SCAN+U relaxation, 4 runs (36 atoms, spin-polarised): from 26 s (16 k-points, 2 steps) to 1.9 min (60 k-points, 2 steps) on 16 vCPUs (Intel Xeon), summing to 3.9 min.", "Our DFT code, r²SCAN+U single point with band energies, 3 runs (36 atoms, 60 k-points, spin-polarised): from 35 s (bands at 14 k-points) to 86 s (bands at 36 k-points) on 16 vCPUs, summing to 3.0 min.", "Our DFT code, r²SCAN+U finite-difference Γ-point phonons with their ground state (36 atoms, 16 k-points, spin-polarised): 65 min on 16 vCPUs (AMD EPYC).", "Our DFT code, r²SCAN+U single point with Berry-phase polarisation, 30 runs (36 atoms, 48 k-points, spin-polarised): 58 s to 6.5 min each on 16 vCPUs, summing to 94 min.", "Our DFT code, HSE06 single point (36 atoms, 8 k-points, spin-polarised): 66 min on 16 vCPUs (Intel Xeon).", "Our DFT code, HSE06 DFPT permittivity and Born charges with their ground state (36 atoms, 8 k-points, spin-polarised): 3.8 h on 32 vCPUs (Intel Xeon).", "Our DFT code, PBEsol+U single point, with its SCF unconverged (36 atoms, 16 k-points, spin-polarised): 8.5 min on 4 vCPUs (AMD EPYC).", "Our DFT code, PBEsol+U single point, 2 runs (36 atoms, spin-polarised): 2.2 min (60 k-points) and 6.6 min (16 k-points) on 16 vCPUs (Intel Xeon).", "Our DFT code, PBEsol+U single point (36 atoms, 16 k-points, spin-polarised): 4.1 min on 4 vCPUs (Intel Xeon).", "Our DFT code, PBEsol+U search for the lowest filling of the orbitals (36 atoms, 4 k-points, spin-polarised, light settings): 9.0 min on 4 vCPUs (Intel Xeon).", "Our DFT code, PBEsol+U single point with band energies, 2 runs (36 atoms, 60 k-points, spin-polarised): 3.1 min (bands at 22 k-points) and 3.3 min (bands at 36 k-points) on 16 vCPUs (Intel Xeon).", "Our DFT code, PBEsol+U DFPT permittivity and Born charges with their ground state (36 atoms, 8 k-points, spin-polarised): 6.0 min on 16 vCPUs (AMD EPYC).", "Our DFT code, PBEsol+U DFPT permittivity and Born charges with their ground state (36 atoms, 32 k-points, 144-point k-mesh for the field's response in a reduced basis, spin-polarised): 19 min on 32 vCPUs (Intel Xeon).", "Together these used 205 vCPU-hours."]}}